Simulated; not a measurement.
{"property": "capture of carriers at a defect's level", "host": "Hf₀.₅Zr₀.₅O₂ in hafnia's polar orthorhombic form, with Hf and Zr in alternate (001) planes", "formula": "HfZrO4", "space_group": "Pc", "defect": "Si on a site of Hf next to an interstitial O", "symbol": "Si_Hf–O_i", "level": "(+2/+1)", "method": "Every value is calculated by DFT, and not measured, in our plane-wave PAW DFT code. Each is under its method's name: the screened hybrid HSE06; DD-r²SCAN, which is r²SCAN with a share of 1/ε∞ = 0.205 of unscreened exact exchange; the middle-range hybrid HISS; or plain r²SCAN, whose gap is too narrow. The cell has 144 sites, on r²SCAN's lattice, with one mean-value k-point and smooth cutoffs centred on 510 eV (HSE06 and HISS) and 540 eV (DD-r²SCAN and r²SCAN). Each charge's start came from a search of many sites, shapes and spins in r²SCAN and HSE06, on an earlier build. HSE06 relaxed those starts. To find two states that a downhill path joins, one charge's structure is then given the other charge and relaxed. Each method relaxed both states at those spins, and followed each along the line through the minima, with closed shells kept unpolarised. Lower electronic states were searched for at both minima's structures, and not at the other points. The points take a looser SCF tolerance than the default, which moved a test's energy by under 0.2 meV. Where the carrier leaves its orbital on the defect, the difference of the two curves is extended as a straight line. Levels have Kumagai and Oba's correction (Phys. Rev. B 89, 195205), and count from that method's own band edges. The ions beyond the cell are added, as a second vibration that a point charge displaces, to the relaxation energies, Huang–Rhys factors, light, barriers and cross-sections. Cross-sections follow Alkauskas, Yan and Van de Walle (Phys. Rev. B 90, 075202), on each method's anharmonic curves. All take HSE06's electron–phonon coupling with the bands within 26 meV of the edge, uncorrected for the cell's charge, and a point charge's Sommerfeld factor at HSE06's harmonic mean mass. That analysis is by our own code. There is no spin–orbit coupling, dispersion term, vibrational entropy or narrowing of the gap by vibrations.", "lab_check": {"result": "This kind missed most of the marks that were set before it was compared with measurements. Only its levels passed. The figures are HSE06's, mostly for Si, Ge and GaN, and no gate oxide or silicon nitride was checked.", "levels": "Passed in HSE06 and DD-r²SCAN, and missed in the other two. 55 of 57 were found, and missed by 0.13 eV on average (10% of the gap), and by up to 0.67. DD-r²SCAN's missed by 0.13, HISS's by 0.18 and r²SCAN's by 0.28. Differences within a host missed by 0.14 eV, which is 90% of their mean size, though those over 0.2 eV had the right sign in 93% of pairs. The only three in oxides (Ga₂O₃ and ZnO) were all about 0.4 eV too shallow (34 to 71% of their depth). HSE06's gaps of GaN and AlN are 8% too narrow, and the other hybrids' 5 to 16% too wide. Oxides' gaps may be further off.", "relaxation_energies": "Missed. 20 were too large by 0.17 eV on average (53% of the measured mean), as an offset and not a factor, and the other hybrids' were larger still. In GaN about 0.07 eV of that comes from how the measured ones are defined. Changes within a host were good to 28%, and those over 0.1 eV had the right sign in 96% of pairs. Ten phonon energies were 37% too low, largely as they leave out the ions beyond the cell.", "light": "Missed. All 16 energies were too low, by 0.45 eV on average (17%; DD-r²SCAN's missed by 12% and HISS's by 11%) and by up to 1.3 in ZnO, though changes over 0.2 eV within a host all had the right sign. Ten widths in GaN were within 11% on average, but their order was unreliable.", "cross_sections": "Missed badly. 30 of 44 got a value. The 16 that release under three times their relaxation energy were off by a median factor of 10, and by up to 10⁵. The other 14 were off by a median factor of about 6,000, and by up to 10¹⁰ or more, nearly all too low, as were all 7 at attractive centres.", "barriers": "Missed. The cross-sections' own had a value for only 11, which missed by 0.02 eV on average, or as much as their size. Of the 16 classical barriers on the curves, 8 were under 0.1 eV, and the rest were 0.12 to 2.3 eV. So a high barrier or a small cross-section here doesn't show that the real capture is slow."}, "known_error": "A random sample, of 69 levels of 25 defects, was repeated in HSE06 in a cell about twice as large, at one k-point. In gaps over 2 eV the levels moved by 0.3% of the gap on average, the relaxation energies by 1.5% of their mean and the barriers by 5% of theirs. In narrower gaps those were 1.3%, 7% and 27%, the last mostly in a few cases. Cross-sections typically moved under twofold, but at worst by over 10⁵ (in Ge). By the later, fuller set of those repeats, about one in nine distances between the minima, and one in seven Huang–Rhys factors, moved by 10% or more. Searching 26 crossings in all coordinates changed their barriers by about 20% of their mean, and lowered 5 by over 0.1 eV. In a small cell, VASP's HSE06 repeated 172 sums of the two relaxation energies to 0.3% of their mean in the wider gaps, and to 0.5% in the narrower. In one more it ended in another electronic state, and was 55% higher. A barrier that rests on an extended curve is rough. Searching 61 defects again, with three times the random moves, found a lower state at 7 of their 183 stable charges (4%).", "definitions": "Q is the mass-weighted distance along the straight line from the higher charge's minimum (x = 0) to the lower's (x = 1). A charge's relaxation energy is its energy at the other's structure above its own minimum. Its phonon energy is from the cell's curvature along Q about that minimum, and its Huang–Rhys factor counts the phonons in its relaxation. A barrier on the curves is the least classical energy at which the two states meet, with the carrier at its band's edge. Tunnelling or a crossing off the line can make a real activation energy far lower, and a repulsive centre's field adds to it. Marcus's is (released − λ)²/4λ, for the mean relaxation energy λ, where the two are within twofold. A capture is inverted if it releases more than the final charge's relaxation energy. Light's energies are vertical ones, between the level and that band's edge. They're given where they lie in the gap and both charges keep the carrier on the defect, and don't show that it glows. A width is at half height, for a Gaussian. It takes one vibration along the line for all those in the cell, and so is narrower than they would give wherever soft and stiff ones both take part. A cross-section is for direct capture by many phonons alone, into one final structure, and is the coefficient over √(3kT/m), with the density-of-states mass. It leaves out capture through excited or hydrogen-like states, other vibrations, Auger capture and light, so a real one can be far larger. The carrier is taken to be in its band, though many oxides trap holes by themselves. A host's atom between the sites, with an empty site beside it, has sometimes just swung aside by about 1 Å, with its bonds whole. A small v is a vacancy.", "notes_with_values_in_HSE06_unless_they_name_another_method": ["In this host HSE06 traps a hole with no defect, about 0.35 eV from its band's edge. So a defect binds one only by as much as its level is deeper than that.", "Some of these results are doubtful; see the notes after them."], "band_gap_eV": {"HSE06": 5.62, "DD-r²SCAN": 6.33, "HISS": 6.49, "r²SCAN": 4.47}, "level_above_valence_band_eV": {"HSE06": 0.67, "DD-r²SCAN": 0.89, "HISS": 1.22, "r²SCAN": -0.18}, "distance_between_the_minima_u½Å": {"HSE06": 6.03, "DD-r²SCAN": 6.09, "HISS": 6.19, "r²SCAN": 4.82}, "longest_move_of_an_atom_Å": {"HSE06": 0.82, "DD-r²SCAN": 0.84, "HISS": 0.86, "r²SCAN": 0.65}, "part_of_each_relaxation_energy_from_ions_beyond_the_cell_eV": 0.29, "states": [{"charge": 2, "net_spin_μB": 0, "structure_in_HSE06": "One O lies between the sites, with 2 O at 1.36 to 1.46 Å, 1 Si at 1.86 Å and 1 Zr at 2.80 Å. One Si lies 0.83 Å from a 7-fold site of Hf, with 5 O at 1.64 to 1.86 Å. Those two atoms are 1.86 Å apart.", "relaxation_is_a_rough_one_from_an_extended_curve_in": "r²SCAN", "relaxation_energy_eV": {"HSE06": 1.76, "DD-r²SCAN": 1.85, "HISS": 2.52, "r²SCAN": 0.73}, "phonon_energy_meV": {"HSE06": 46, "DD-r²SCAN": 46, "HISS": 56, "r²SCAN": 24}, "Huang_Rhys_factor": {"HSE06": 36.0, "DD-r²SCAN": 37.0, "HISS": 43.0, "r²SCAN": 22.0}}, {"charge": 1, "net_spin_μB": 1, "structure_in_HSE06": "One O lies between the sites, with 1 O at 1.29 Å and 1 Si at 1.83 Å. One Si lies 0.64 Å from a 7-fold site of Hf, with 6 O at 1.72 to 1.88 Å. Those two atoms are 1.83 Å apart.", "relaxation_energy_eV": {"HSE06": 4.36, "DD-r²SCAN": 4.46, "HISS": 5.04, "r²SCAN": 2.01}, "phonon_energy_meV": {"HSE06": 32, "DD-r²SCAN": 33, "HISS": 35, "r²SCAN": 30}, "Huang_Rhys_factor": {"HSE06": 130.0, "DD-r²SCAN": 130.0, "HISS": 140.0, "r²SCAN": 62.0}}], "electron_capture": {"reaction": "Si_Hf–O_i(+2) + e⁻ → Si_Hf–O_i(+1)", "centre": "attractive", "energy_released_eV": {"HSE06": 4.95, "DD-r²SCAN": 5.44, "HISS": 5.28, "r²SCAN": 4.64}, "barrier_rests_on_an_extended_curve_in": "HSE06, DD-r²SCAN, HISS and r²SCAN", "barrier_on_the_curves_eV": {"HSE06": 0.03, "DD-r²SCAN": 0.07, "HISS": 0.0}, "Marcus's_barrier_eV": {"HISS": 0.15}, "emitted_light_eV": {"HSE06": 0.58, "DD-r²SCAN": 0.98, "HISS": 0.24, "r²SCAN": 2.63}, "its_width_at_0_K_eV": {"r²SCAN": 0.69}, "doubts_on_the_cross_section": "In HSE06 and DD-r²SCAN the curves cross close to the minimum at which the coupling was taken, where a coupling that is linear in the move vanishes, so the cross-section may be off tenfold or more, mostly by being too small. An attractive centre often captures much faster through its hydrogen-like states.", "direct_multiphonon_cross_section_at_300_K_cm²": {"HSE06": 7e-15, "DD-r²SCAN": 4.3e-15, "r²SCAN": 1.6e-20}, "its_range_among_the_hybrids_in_decades": 0.2, "in_HSE06": {"coupling_eV_per_u½Å": 0.078, "coupling_taken_at": "Si_Hf–O_i(+2)", "Sommerfeld_factor_at_300_K": 18.0, "coefficient_at_300_K_cm³_per_s": 6.1e-08, "cross_section_cm²": {"150 K": 1.2e-14, "450 K": 5.3e-15}, "its_activation_energy_near_300_K_eV": -0.02}}, "hole_capture": {"reaction": "Si_Hf–O_i(+1) + h⁺ → Si_Hf–O_i(+2)", "centre": "repulsive", "energy_released_eV": {"HSE06": 0.67, "DD-r²SCAN": 0.89, "HISS": 1.22, "r²SCAN": -0.18}, "Marcus's_barrier_eV": {"HISS": 0.43}, "absorbed_light_that_frees_the_carrier_eV": {"HSE06": 5.04, "DD-r²SCAN": 5.35, "HISS": 6.25, "r²SCAN": 1.84}, "direct_multiphonon_cross_section_at_300_K_cm²": {"HSE06": 2.4e-23, "DD-r²SCAN": 5.8e-22, "HISS": 2e-24, "r²SCAN": 1.4e-23}, "its_range_among_the_hybrids_in_decades": 2.5, "in_HSE06": {"coupling_eV_per_u½Å": 0.02, "coupling_taken_at": "Si_Hf–O_i(+2)", "Sommerfeld_factor_at_300_K": 0.016, "coefficient_at_300_K_cm³_per_s": 1.8e-16, "cross_section_cm²": {"150 K": "under 1e-24", "450 K": 7.1e-21}, "its_activation_energy_near_300_K_eV": 0.43}}, "agreement_between_methods": {"the_level_lies": {"in the gap's lower half": "HSE06, DD-r²SCAN and HISS", "outside the gap": "r²SCAN"}, "the_lower_barrier_on_the_curves_is": {"the electron's": "HSE06, DD-r²SCAN and HISS", "the hole's": "r²SCAN"}, "the_electron's_capture_is": {"inverted": "HSE06, DD-r²SCAN, HISS and r²SCAN"}, "the_hole's_capture_is": {"not inverted": "HSE06, DD-r²SCAN, HISS and r²SCAN"}, "range_of_λ_among_the_hybrids_as_percent_of_its_mean": 21}, "atoms_in_HSE06": {"orbital_that_takes_the_carrier": "By Löwdin's projections at x = 0.43 and one k-point, which can make like atoms differ, it has 36% on O1 (mostly p), 33% on O3 (mostly p) and 14% on O2 (mostly p), and 2% on the half of the atoms that is furthest from the defect.", "bonds_and_near_distances_that_change_most_Å_from_+2_to_+1": ["O3–O1 1.463 → 2.420", "O1–Zr3 3.649 → 2.976", "O3–Si1 2.424 → 1.876", "Zr2–O1 2.979 → 3.446", "Zr2–O7 2.626 → 2.382", "Zr1–O10 2.963 → 3.135"], "columns": "atom | place at x = 0, in Å from the defect's middle | move to x = 1, in Å | moments at x = 0 and 1, in μB | Bader charges likewise", "nearest_atoms": ["O1 | -0.10 -0.64 -0.67 | -0.81 0.15 0.00 | 0.00 0.53 | -0.29 -0.41", "Si1 | 0.10 0.64 0.67 | 0.14 -0.24 -0.21 | 0.00 0.01 | 3.29 3.30", "O2 | -0.84 -1.78 -0.57 | -0.12 0.02 0.09 | 0.00 0.31 | -0.61 -0.49", "O3 | 1.33 -0.95 -0.69 | 0.16 0.24 0.29 | 0.00 0.02 | -0.71 -1.45", "O4 | -1.31 1.27 1.21 | 0.11 -0.02 -0.10 | 0.00 0.01 | -1.54 -1.48", "O5 | 1.18 1.58 1.55 | 0.04 -0.13 -0.14 | 0.00 0.00 | -1.52 -1.50", "O6 | 0.34 -0.66 1.77 | -0.06 -0.08 0.04 | 0.00 0.00 | -1.52 -1.49", "O7 | 0.69 1.49 -0.76 | -0.04 -0.03 -0.18 | 0.00 0.01 | -1.51 -1.49", "O8 | 0.36 -0.92 -3.23 | -0.04 0.01 0.08 | 0.00 0.01 | -1.35 -1.36", "O9 | -1.99 1.32 -1.28 | -0.12 0.16 -0.09 | 0.00 0.01 | -1.32 -1.30", "Zr1 | -0.51 2.65 2.77 | 0.01 -0.11 -0.12 | 0.00 0.00 | 2.74 2.75", "Zr2 | 2.13 0.12 -2.49 | -0.08 -0.01 0.15 | 0.00 0.00 | 2.73 2.74", "Hf1 | 2.44 -2.69 0.11 | -0.05 0.17 -0.01 | 0.00 0.00 | 2.78 2.79", "Zr3 | -3.19 0.15 -2.45 | -0.02 0.01 0.00 | 0.00 0.00 | 2.74 2.75", "O10 | 1.45 4.16 4.39 | 0.03 0.02 0.04 | 0.00 0.00 | -1.38 -1.38"]}, "curves_in_HSE06": {"columns": "x | Q in u½Å | the cell's energy in eV above its own minimum, of Si_Hf–O_i(+2) | of Si_Hf–O_i(+1). Brackets mark a point that the curve leaves out, as one charge's electrons are changing their state there or before it, and a dash one that wasn't obtained.", "points": ["-0.39 | -2.36 | 2.663 | –", "-0.31 | -1.88 | 1.449 | –", "-0.22 | -1.35 | 0.628 | –", "-0.16 | -0.98 | 0.295 | (4.970)", "0.00 | 0.00 | 0.000 | 4.077", "0.14 | 0.86 | 0.127 | 2.661", "0.29 | 1.72 | 0.384 | 1.646", "0.43 | 2.59 | 0.666 | 1.007", "0.57 | 3.45 | 0.921 | 0.589", "0.71 | 4.31 | 1.133 | 0.290", "0.86 | 5.17 | 1.309 | 0.082", "1.00 | 6.03 | 1.478 | 0.000", "1.19 | 7.20 | (1.787) | 0.197", "1.33 | 8.02 | (2.209) | 0.626", "1.48 | 8.91 | – | 1.416", "1.63 | 9.83 | – | 2.605"]}, "host_crystal": {"primitive_cell_Å": ["0.0000 5.0511 0.0000", "-0.0077 0.0000 5.0781", "5.2654 0.0000 -0.0080"], "supercell_matrix": [[-2, 1, -1], [1, -2, -1], [-1, -2, 1]], "nearest_image_Å": 12.5, "means_over_directions_in_r²SCAN": {"optical_permittivity": 4.88, "static_permittivity": 23.6, "mean_longitudinal_optical_phonon_meV": 83}, "masses_of_one_band_and_valley_in_HSE06": {"electron": {"density_of_states": 1.8, "harmonic_mean": 1.8}, "hole": {"density_of_states": 2.5, "harmonic_mean": 1.7}}}, "notes_on_the_results": {"notes_with_values_in_HSE06_unless_they_name_another_method": ["This Si_Hf–O_i(+2) lies 0.62 eV above the lowest that was found at that charge, and so is metastable. The level between the two charges' lowest states is at 1.30 eV from the valence band's edge.", "At the other charge's structure Si_Hf–O_i(+2) has a lower electronic state than the one whose values are given: by 0.55 eV in HSE06 (net spin 0 μB), 0.67 eV in DD-r²SCAN (net spin 2 μB) and 0.87 eV in HISS (net spin 2 μB).", "Si_Hf–O_i(+1) is never the lowest charge (a negative U), by at least 0.03 eV: +2 and 0 are equal at 1.27 eV from the valence band's edge.", "In HSE06, DD-r²SCAN, HISS and r²SCAN an atom moves by over 0.6 Å, so one straight vibration describes the change only roughly.", "In HISS the carrier changes its orbital on the defect between the minima. The curves keep to one orbital, so barriers beyond that change are less sure.", "In r²SCAN the level lies outside the gap, so one of the two charges would give up its carrier to a band.", "With no defect, this host traps two holes in HSE06 as an O–O bond, and this level is little deeper than that, if at all. "]}, "run_times": ["HSE06 relaxation and search for lower electronic states in our DFT code, 4 runs (145 atoms): 31 to 45 s each on one H100.", "HSE06 in our DFT code: both charges' relaxations, the points of both curves, and the searches for lower electronic states (145 atoms): 320 s on one H100.", "HSE06 relaxation of the perfect supercell, and band edges in the primitive cell, in our DFT code (144 atoms): 24 s on one H200.", "HSE06 electron–phonon couplings with the band edges in our DFT code (145 atoms): 77 s on one H100.", "DD-r²SCAN in our DFT code: both charges' relaxations, the points of both curves, and the searches for lower electronic states (145 atoms): 386 s on one H100.", "DD-r²SCAN relaxation of the perfect supercell, and band edges in the primitive cell, in our DFT code (144 atoms): 24 s on one H200.", "HISS in our DFT code: both charges' relaxations, the points of both curves, and the searches for lower electronic states (145 atoms): 460 s on one H100.", "HISS relaxation of the perfect supercell, and band edges in the primitive cell, in our DFT code (144 atoms): 34 s on one H200.", "r²SCAN in our DFT code: both charges' relaxations, the points of both curves, and the searches for lower electronic states (145 atoms): 1,361 s on 32 vCPUs (Intel Xeon 6975P-C).", "r²SCAN relaxation of the perfect supercell, and band edges in the primitive cell, in our DFT code (144 atoms): 17 s on 32 vCPUs (AMD EPYC)."]}